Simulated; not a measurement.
{"title": "A matched pair for the selective deposition of TaN: Ta(NMe₂)₅, with aniline as the inhibitor, on TaN(100) and on SiO₂", "precursor": "Ta(NMe₂)₅ [pentakis(dimethylamido)tantalum]", "inhibitor": "aniline", "co-reactant": "NH₃ [ammonia]", "series": ["Selective deposition: each precursor, after aniline, on two surfaces. The first is bare cubic TaN(100), distorted, and the second is amorphous SiO₂ with 4.1 OH per nm²", "Selective deposition: Ta(NMe₂)₅ [pentakis(dimethylamido)tantalum], after each inhibitor, on two surfaces. The first is bare cubic TaN(100), distorted, and the second is amorphous SiO₂ with 4.1 OH per nm²"], "method": "Plane-wave PAW DFT, on periodic slabs. Learned potentials quenched any glass and proposed the poses and paths, and r²SCAN+rVV10 refined the lowest, so it gives the structures, bond lengths and charges. The other functionals' energies are single points on those structures, with hybrids only where the slab has a gap. A lower pose or path may exist, and only a few sorts of first reaction were searched. On a layer those were up to three sorts at what is left of the surface, and one attack on the inhibitor.", "known_errors": "Such calculations failed our test of whether they predict a measured selectivity. A kinetic rule, which we fixed beforehand, turned their energies into a call of growth on one surface, on the other, or with no selectivity. It was right for 22 of 50 published cases (44%), where always saying “no selectivity” is right for 25. Of the 25 selective cases it got 6 and had 3 backwards, and it called 9 of the other 25 selective. Where all the functionals agreed it was right for 19 of 38. On 24 further cases it got 11, as does that same guess. This tests the slabs, the energies and that rule together, and says nothing of any one energy's accuracy. The simpler comparisons of rates that are given here weren't tested themselves, and neither they nor the methods' agreement should be read as a forecast of whether or where a film grows. Each surface is one small, ideal patch, which is taken to stay as it is. A rate is that of the most reactive site that was found, however scarce, so a face with few such sites can seem as reactive as one with many. Steps, grain boundaries, dirt, later reactions, the precursor's decomposition in the gas and the growth of nuclei are left out, so a ratio of first steps' rates isn't a film's selectivity. This method's transition states missed our check against measurements: r²SCAN+rVV10 put 18 of 19, mostly of small molecules on silicon and metals, lower against the gas than experiments do, and was off by 0.38 eV on average (76% of their mean size, or 3.7 decades in a rate at 250 °C), and rev-vdW-DF2 by 0.30 eV (59%). A second check judged r²SCAN+rVV10's mean errors by pass marks that we fixed beforehand. Its measurements are mostly of small molecules, and its desorptions mostly of weakly bound ones, near 200 K. The 55 free-energy barriers to desorption from metals were 22% off, mostly too high, which passes, but is no better than guessing one value for all (rev-vdW-DF2 was 30% off, mostly too low, and misses). Without Au and Ag r²SCAN+rVV10's error is 32%, which would miss. The 31 on bare oxides and graphite were 18% off, which passes (rev-vdW-DF2 was 29% off, and misses). The 20 prefactors of desorption were 1.5 decades off, mostly too high, which only just passes, but is no better than guessing one value for all. The 16 free-energy barriers to a first reaction on metals were 26% off, mostly too low, which misses (rev-vdW-DF2 was 26% off, mostly too low, and misses). The 14 free-energy barriers to a layer's decomposition on metals were 51% off, mostly too high, which misses, and is no better than guessing one value for all (rev-vdW-DF2 was 50% off, and misses). The worst was four times too high, in a perfect layer that left its fragments no free site, and 3 more layers gave no value. The 10 chances that a precursor reacts at a collision were 4.2 decades off, too high in 8, which misses, and is no better than guessing one value for all (rev-vdW-DF2 was 4.0 decades off, too high in 8, and misses). About half of those references are our estimates from the dose that saturates a face, whereas the calculation is for its best site. The 12 chances that H₂ or CH₄ reacts at a collision with a metal were 1.6 decades off, too high in 12, which passes (rev-vdW-DF2 was 1.0 decades off, too high in 10, and passes). The 43 full layers' densities were 27% off, which misses. On metals the outcome was right for 42 of 43 molecules that react on heating, and 18 of 27 that leave whole, which misses. Another 5 of its slowest cases hadn't ended. No rate was checked for a precursor of Mo, Ru or Hf, on a native oxide, or for any precursor on a layer. The TaN(100) slab isn't in its lowest form. The values here count from the slab as it was prepared, unless they say otherwise. We didn't test whether a state has taken a lower form. Our TaN(100) has only three planes, which may be too few. The SiO₂ slab isn't in its lowest form. The values here count from the slab as it was prepared, unless they say otherwise.", "definitions": "Energies are electronic ones, in eV, with no zero-point term. A binding energy, a top and a reaction energy count from the surface and the molecule apart, and are negative where they lie lower. A reaction's top is its highest saddle, or what stands in for one, and its products may lie higher still. Its barrier is that top above the whole molecule's bound state, as it's given. No barrier was searched between that state and the gas or a path's start, so the desorption barrier is taken as the binding's size. A reaction's values are those of the site where its path was followed, and its product may lie lower at another. A table of the fastest reaction's rates takes each method's own fastest at each temperature. But on a layer each reaction's way in from the gas was followed too, and gives the top where it's the harder step. A layer's loss counts from the intact layer, with any co-reactant apart. It's that of one of the better-held molecules, so a weaker one may go sooner, and the last ones later. A method that has no value for it is given r²SCAN+rVV10's in the fates. Those and the uptakes are a freshly dosed layer's, before any co-reactant. A star marks what is bound to the surface, and ·H a molecule or ligand that has taken up a hydrogen.", "rates": {"about": "Rates are by transition-state theory, from each named method's energies on r²SCAN+rVV10's structures, with a value for each temperature. The spread is the range of the methods' logarithms. rev-vdW-DF2 and optB88-vdW are close kin, so their agreement shows little. Gases are ideal, with their translation, rigid rotation, symmetry number and spin. Calculated vibrations are r²SCAN+rVV10's harmonic ones, of the whole molecule and of the surface's light atoms that it engages. A small imaginary one counts as real, and any under 50 cm⁻¹ is raised to that. Estimated vibrations come from a rule of ours, which turns a gas's rigid motions into soft vibrations and is fitted to calculated ones, so their prefactors are only typical ones. On 919 calculated states, most of them outside that fit, it misses the free energy's thermal part by 12% on average (about 13-fold in a rate at 280 °C), and by far more with bulky ligands, so it's shifted to match a like calculated state where there is one. For a bulky precursor that is bonded or reacting on an insulator's layer, that shift instead comes from fits of ours to how tightly its structure is held, made on about 4,000 calculated states. With each face left out in turn, they miss those states' thermal part by 5% on average (about threefold in a rate at 250 °C). They're less sure in the most crowded states, and at a top that is no saddle. On a conductor's layer the same fits are used, and are less sure, since they were made on insulators. They're corrected there by half of their mean miss on the clean face, for that precursor or else for others. Every site is taken to cover 0.2 nm², to match the calculated one, to ignore its neighbours and to trap each molecule that strikes it while it's empty. Desorption follows from that by detailed balance. “At once” marks a constant over kT/h, about 10¹³ s⁻¹, where this theory fails and no spread is given. A reaction's rate is how fast an unreacted site is converted for good, if that were its only reaction. A product can fall back until its by-product leaves, or until a further step uses it up, which is assumed to take a second. Only the time that a site spends unreacted is counted, so a rate can exceed that step's. A layer's group that leaves as a molecule counts as lost only once it's in the gas. An H atom that splits off an arriving molecule on a metal is assumed not to return. The rate includes the wait for a molecule, so it can't exceed the collisions, and methods that all reach that limit may still differ on the barrier. Tunnelling, other conformers and a weakly bound molecule's free gliding are left out, so the spread isn't the whole error. These are single steps on an ideal face, and not rates of growth.", "celsius": [150, 250, 350], "pressures_Pa": {"precursor": 10, "inhibitor": 100, "co-reactant": 100}}, "surfaces": {"TaN(100)": {"is": "bare cubic TaN(100), distorted", "note": "Real cubic TaN has vacancies. This perfect, thin slab distorts, which lifts one top N in four and lowers the energy by about 0.17 eV for each top Ta. That pattern is this cell's, not a measured one, and an adsorbate can change it.", "work_function_eV": {"r²SCAN+rVV10": 3.34}}, "SiO₂": {"is": "amorphous SiO₂ with 4.1 OH per nm²", "note": "This is one patch of 1.5 nm² of one glass, whose sites differ from each other and from other patches'. It has strained small rings, and hollows about 5 Å deep.", "slab's_band_edges_from_the_vacuum_eV": {"r²SCAN+rVV10": {"highest_filled": -8.15, "lowest_empty": -1.93}, "HSE06-D3(BJ)": {"highest_filled": -9.09, "lowest_empty": -1.75}}}}, "precursor_on_the_clean_surfaces": {"TaN(100)": {"doubts": ["Some of these results are doubtful; see the notes after them."], "whole_molecule": {"held_by": "1 bond between its Ta and the face's N and 3 bonds between its N and the face's Ta", "shortest_distances_Å": {"its Ta to the face's N": 1.99, "its N to the face's Ta": 2.21}, "its_most_stretched_bond": "Ta–N, by 21%", "bader_charge_of_the_bound_molecule_e": -0.54, "binding_energy_eV": {"r²SCAN+rVV10": -3.36, "rev-vdW-DF2": -2.42, "optB88-vdW": -2.8, "spread": "0.94 eV (28%)"}, "vibrations": "calculated", "desorption": {"log10_prefactor_per_second_at_250_C": 23.8, "log10_rate_constant_per_second": {"r²SCAN+rVV10": [-14.8, -7.4, -2.4], "rev-vdW-DF2": [-3.5, 1.7, 5.3], "optB88-vdW": [-8.1, -2.0, 2.2], "spread": [11.3, 9.1, 7.7]}}}, "fastest_reaction_by_r²SCAN+rVV10_at_250_C": {"equation": "Ta(NMe₂)₅ → Ta(NMe₂)₄* + NMe₂*", "doubts": ["Some of these results are doubtful; see the notes after them."], "sort": "scission of its Ta–NMe₂ bond", "lengths_at_its_top_Å": {"Ta–N, parting": 3.96}, "bader_charge_of_the_gas's_atoms_at_its_end_e": -0.87, "reaction_energy_eV": {"r²SCAN+rVV10": -5.32, "rev-vdW-DF2": -4.28, "optB88-vdW": -4.69, "spread": "1.04 eV (20%)"}, "vibrations": "calculated", "log10_prefactor_per_second_at_250_C": 14.4, "notes_on_the_results": {"doubts": ["One of its bonds parts where no saddle was located, so its saddle is that of another stage."]}}, "notes_on_the_results": {"doubts": ["The face has rearranged under the bound molecule, in that 2 of its Ta–N bonds parted. The binding includes that, and no barrier to it was searched for.", "The bound molecule has a bond far longer than in the gas (Ta–N, by 21%), so it's only loosely called whole.", "The single point of the bound molecule has a force of 0.13 eV/Å, where the run that made its structure had 0.03. That run had no spin, and the single point has moments.", "The program warned of the electronic state or energy of the bound molecule (changed order)."]}}, "SiO₂": {"cell": "1.45 nm², 101 atoms before the gas, 1×1 k-points and 540 eV", "whole_molecule": {"held_by": "2 hydrogen bonds between its N and the face's H", "shortest_distances_Å": {"its N to the face's H": 1.66}, "its_most_stretched_bond": "Ta–N, by 6%", "bader_charge_of_the_bound_molecule_e": 0.17, "binding_energy_eV": {"r²SCAN+rVV10": -1.24, "rev-vdW-DF2": -1.12, "optB88-vdW": -1.49, "HSE06-D3(BJ)": -1.28, "ωB97M-V": -1.2, "spread": "0.37 eV (30%)"}, "vibrations": "calculated", "desorption": {"log10_prefactor_per_second_at_250_C": 19.8, "log10_rate_constant_per_second": {"r²SCAN+rVV10": [5.8, 8.5, 10.3], "rev-vdW-DF2": [7.3, 9.7, 11.3], "optB88-vdW": [2.9, 6.1, 8.3], "HSE06-D3(BJ)": [5.3, 8.1, 10.0], "ωB97M-V": [6.3, 8.9, 10.6], "spread": [4.4, 3.6, 3.0]}}}, "fastest_reaction_by_r²SCAN+rVV10_at_250_C": {"equation": "O–H* + Ta(NMe₂)₅ → O–Ta(NMe₂)₄* + HNMe₂", "doubts": ["Some of these results are doubtful; see the notes after them."], "sort": "exchange of its NMe₂ with the face's O–H", "lengths_at_its_top_Å": {"O–H, parting": 1.13, "H–N, forming": 1.36, "Ta–O, forming": 3.22}, "reaction_energy_with_the_by_product_in_the_gas_eV": {"r²SCAN+rVV10": -1.57, "rev-vdW-DF2": -1.45, "optB88-vdW": -1.75, "HSE06-D3(BJ)": -1.73, "ωB97M-V": -1.64, "spread": "0.30 eV (19%)"}, "vibrations": "calculated", "log10_prefactor_per_second_at_250_C": 12.9, "notes_on_the_results": {"doubts": ["Another proposed path, which might be lower, came to nothing in DFT."]}}}}, "inhibitor_on_the_clean_surfaces": {"TaN(100)": {"doubts": ["Some of these results are doubtful; see the notes after them."], "whole_molecule": {"held_by": "5 bonds between its C and the face's Ta", "shortest_distances_Å": {"its C to the face's Ta": 2.34}, "its_most_stretched_bond": "C–C, by 11%", "bader_charge_of_the_bound_molecule_e": -0.93, "binding_energy_eV": {"r²SCAN+rVV10": -2.37, "rev-vdW-DF2": -2.13, "optB88-vdW": -2.14, "spread": "0.24 eV (10%)"}, "vibrations": "calculated", "desorption": {"log10_prefactor_per_second_at_250_C": 19.1, "log10_rate_constant_per_second": {"r²SCAN+rVV10": [-9.0, -3.6, 0.0], "rev-vdW-DF2": [-6.1, -1.2, 2.0], "optB88-vdW": [-6.2, -1.4, 1.9], "spread": [2.9, 2.4, 2.0]}}}, "fastest_reaction_by_r²SCAN+rVV10_at_250_C": {"equation": "aniline → NHPh* + H*, by N–H scission, with the H going to the face's N", "doubts": ["Some of these results are doubtful; see the notes after them."], "sort": "scission of its N–H bond at the face's N", "lengths_at_its_top_Å": {"N–H, parting": 1.33, "H–N, forming": 1.29}, "bader_charge_of_the_gas's_atoms_at_its_end_e": -0.32, "reaction_energy_eV": {"r²SCAN+rVV10": -1.9, "rev-vdW-DF2": -1.63, "optB88-vdW": -1.77, "spread": "0.27 eV (14%)"}, "vibrations": "calculated and estimated", "log10_prefactor_per_second_at_250_C": 13.8, "notes_on_the_results": {"doubts": ["By r²SCAN+rVV10 at 250 °C its H could return within a second, so its rate holds only if that H is carried off.", "Its reaction energy is that of a lower form of the product, to which no way was calculated."]}}, "other_reactions": [{"equation": "aniline → C₆H₆N* + H*, by C–H scission, on the face's metal atoms", "doubts": ["Some of these results are doubtful; see the notes after them."], "r²SCAN+rVV10": {"reaction_energy_eV": -2.5}, "notes_on_the_results": {"doubts": ["Its reaction energy is that of a lower form of the product, to which no way was calculated."]}}, {"equation": "aniline → NHPh* + H*, by N–H scission, on the face's metal atoms", "r²SCAN+rVV10": {"reaction_energy_eV": -2.45}}], "notes_on_the_results": {"doubts": ["The single point of the bound molecule has a force of 0.13 eV/Å, where the run that made its structure had 0.02. That run had no spin, and the single point has moments."]}}, "SiO₂": {"cell": "1.45 nm², 101 atoms before the gas, 1×1 k-points and 540 eV", "whole_molecule": {"held_by": "1 hydrogen bond between its N and the face's H", "shortest_distances_Å": {"its N to the face's H": 1.73}, "bader_charge_of_the_bound_molecule_e": 0.11, "binding_energy_eV": {"r²SCAN+rVV10": -1.13, "rev-vdW-DF2": -1.03, "optB88-vdW": -1.3, "HSE06-D3(BJ)": -1.16, "ωB97M-V": -1.17, "spread": "0.27 eV (24%)"}, "vibrations": "calculated", "desorption": {"log10_prefactor_per_second_at_250_C": 17.4, "log10_rate_constant_per_second": {"r²SCAN+rVV10": [5.1, 7.5, 9.0], "rev-vdW-DF2": [6.3, 8.5, 9.9], "optB88-vdW": [3.1, 5.8, 7.7], "HSE06-D3(BJ)": [4.7, 7.2, 8.8], "ωB97M-V": [4.7, 7.1, 8.7], "spread": [3.2, 2.7, 2.2]}}}, "fastest_reaction_by_r²SCAN+rVV10_at_250_C": {"equation": "OH* + aniline → NHPh* + H₂O", "doubts": ["Some of these results are doubtful; see the notes after them."], "sort": "condensation of its N–H with the face's O–H group", "lengths_at_its_top_Å": {"N–H, parting": 1.34, "O–H, parting": 1.34, "Si–N, forming": 1.85, "H–O, forming": 1.18}, "desorption_barrier_of_the_by_product_eV": {"r²SCAN+rVV10": 0.5, "rev-vdW-DF2": 0.38, "optB88-vdW": 0.46, "HSE06-D3(BJ)": 0.39, "ωB97M-V": 0.47, "spread": "0.12 eV (24%)"}, "vibrations": "calculated", "log10_prefactor_per_second_at_250_C": 11.8, "notes_on_the_results": {"doubts": ["An approximate top stands in for its transition state, so its rate is rough.", "Its top is a saddle that a separate search of ours found, and wasn't converged again here."]}}, "other_reactions": [{"equation": "aniline → NHPh* + H*, by N–H scission, opening one of the face's Si–O bonds", "r²SCAN+rVV10": {"reaction_energy_eV": -0.46}, "notes_on_the_results": {"doubts": ["At 250 °C its product mostly falls back."]}}]}}, "inhibitor_layers": {"TaN(100)": {"form": "a layer of C₆H₆N from aniline, held by C–Ta and N–Ta bonds (aniline → C₆H₆N* + ½ H₂)", "doubts": ["Some of these results are doubtful; see the notes after them."], "molecules_in_the_cell": 6, "molecules_per_nm2": 3.9, "height_Å": 5.5, "bonds_to_the_face": {"N–Ta": {"for_each_molecule": 1.0, "mean_Å": 2.26}, "C–Ta": {"for_each_molecule": 1.0, "mean_Å": 2.25}}, "share_of_the_face_hidden_from_above": 0.91, "widest_opening_from_above_Å": 1.7, "widest_opening_with_one_missing_Å": 2.9, "energy_of_adding_the_first_eV": {"r²SCAN+rVV10": -1.86, "rev-vdW-DF2": -1.61, "optB88-vdW": -1.74, "spread": "0.25 eV (13%)"}, "loss_by_NH₃": {"equation": "C₆H₆N* + NH₃ → aniline + NH₂*", "doubts": ["Some of these results are doubtful; see the notes after them."], "note": "In r²SCAN+rVV10 its top is crossed far faster than this, and the rate is set by the escape of what leaves.", "reaction_energy_with_the_by_product_adsorbed_eV": {"r²SCAN+rVV10": -0.44, "rev-vdW-DF2": -0.33, "optB88-vdW": -0.39, "spread": "0.11 eV (25%)"}, "reaction_energy_with_the_by_product_in_the_gas_eV": {"r²SCAN+rVV10": 1.18, "rev-vdW-DF2": 0.96, "optB88-vdW": 1.09, "spread": "0.22 eV (19%)"}, "vibrations": "calculated", "log10_rate_per_molecule_per_second": {"r²SCAN+rVV10": [-8.5, -3.4, -1.3], "rev-vdW-DF2": [-4.4, -1.0, 0.5], "optB88-vdW": [-6.1, -2.2, -0.5], "spread": [4.1, 2.4, 1.8]}, "notes_on_the_results": {"doubts": ["This is of NH₃'s binding. The program warned of the electronic state or energy of the bound molecule (unconfirmed state)."]}}, "notes_on_the_results": {"doubts": ["The program warned of the clean slab (uncompensated moments).", "The single point of the cell with 5 molecules lies 0.10 eV below its relaxation's last energy, so the two are in unlike electronic states.", "The program warned of the cell with 6 molecules (unconfirmed state)."]}}, "SiO₂": {"form": "a layer of C₆H₆N from aniline, held by N–Si bonds, in place of some of the face's OH (aniline + OH* → C₆H₆N* + H₂O)", "molecules_in_the_cell": 5, "molecules_per_nm2": 3.4, "height_Å": 3.9, "bonds_to_the_face": {"N–Si": {"mean_Å": 1.7}}, "hydrogen_bonds": {"the face's O–H to its N": {"for_each_molecule": 0.2, "mean_Å": 1.78}, "its N–H to the face's O": {"for_each_molecule": 0.2, "mean_Å": 2.17}}, "share_of_the_face_hidden_from_above": 0.81, "widest_opening_from_above_Å": 3.2, "widest_opening_with_one_missing_Å": 4.3, "energy_of_adding_the_first_eV": {"r²SCAN+rVV10": 0.11, "rev-vdW-DF2": 0.12, "optB88-vdW": -0.07, "HSE06-D3(BJ)": -0.05, "ωB97M-V": 0.0, "spread": "0.19 eV (173%)"}, "notes_on_the_results": {"doubts": ["By r²SCAN+rVV10 this form wouldn't be taken up in 100 s at 100 Pa and then stay for a second, between 100 and 300 °C, so the layer may not form.", "At 200 °C, with the inhibitor at 100 Pa and what it gives off at 0.1 Pa, this layer's free energy is about 0.4 eV a cell above that of a layer of 1 molecule, by r²SCAN+rVV10 and a lone molecule's thermal terms. So it would fill only with more of the inhibitor, or less of that gas."]}}}, "precursor_on_a_full_layer": {"TaN(100)": {"whole_molecule": {"held_by": "no bond or hydrogen bond, going by distances", "shortest_distances_Å": {"its Ta to an inhibitor's H": 3.11}, "height_of_its_Ta_above_the_undisturbed_layer's_highest_heavy_atom_Å": 3.8, "bader_charge_of_the_bound_molecule_e": 0.01, "binding_energy_eV": {"r²SCAN+rVV10": -0.72, "rev-vdW-DF2": -0.6, "optB88-vdW": -0.92, "spread": "0.32 eV (44%)"}, "vibrations": "estimated", "desorption": {"log10_rate_constant_per_second": {"r²SCAN+rVV10": [12.4, "at once", "at once"], "rev-vdW-DF2": ["at once", "at once", "at once"], "optB88-vdW": [10.1, 11.9, "at once"]}}}}, "SiO₂": "It wasn't calculated, since this layer isn't shown to stay at any of these temperatures, by any of the methods."}, "precursor_on_a_layer_with_one_molecule_missing": {"TaN(100)": {"whole_molecule": {"held_by": "no bond or hydrogen bond, going by distances", "shortest_distances_Å": {"its H to an inhibitor's H": 2.04}, "height_of_its_Ta_above_the_undisturbed_layer's_highest_heavy_atom_Å": 1.9, "bader_charge_of_the_bound_molecule_e": -0.03, "binding_energy_eV": {"r²SCAN+rVV10": -1.1, "rev-vdW-DF2": -0.86, "optB88-vdW": -1.29, "spread": "0.43 eV (39%)"}, "vibrations": "estimated", "desorption": {"log10_prefactor_per_second_at_250_C": 19.6, "log10_rate_constant_per_second": {"r²SCAN+rVV10": [7.9, 10.1, 11.6], "rev-vdW-DF2": [10.7, 12.4, "at once"], "optB88-vdW": [5.6, 8.3, 10.1], "spread": [5.1, 4.1, null]}}}}, "SiO₂": "It wasn't calculated, since this layer isn't shown to stay at any of these temperatures, by any of the methods."}, "comparison": {"about": "These are calculated steps on ideal slabs, and no forecast of whether or where a film grows, even where the methods agree. A rule that we built on such steps called 22 of 50 published cases of selective deposition rightly (44%), where always saying “no selectivity” gets 25. What follows comes from the same states as the rates above. The precursor's uptake is how often an empty site gains it for at least a second. Where the bound molecule stays that long, every collision is assumed to count, less any that a calculated saddle before that state turns back. Otherwise it's the collisions times the chance of its likeliest reaction that leaves its central atom there. It has a range where a product can fall back or carry that atom off, or where the whole molecule, if it ignored its neighbours, would fill most sites but leaves within a second, as the further step that uses that state up takes a second or no time. Where r²SCAN+rVV10 has a by-product leave within that second, its calculated exit is the further step, and gives no range. By our own criterion the inhibitor stays where a lone molecule takes the layer's form within 100 s at 100 Pa, and then can't return to the gas within a second. A form that loses an H to a metal, or an acidic one to a bare metallic nitride's N or a metal's adsorbed O (whose hop to the metal is assumed), stays instead unless it's over 0.2 eV uphill in free energy, with that H adsorbed or gone as H₂ at 0.1 Pa, and always where we lack the H's energy. The layer is then taken to be complete, unless heat removes one of its molecules, or takes one over the top of a scission on a metal (other than a β hydrogen's), within a second, which may only thin it, and the precursor then has no rate. Nor has it where a form that wouldn't last crosses such a top, or loses one of two fragments other than H, sooner than it returns to the gas. Otherwise, where no form stays the surface is taken to be clean, though a few molecules may still break there, and where only another form does, whose layer wasn't calculated, the precursor has no rate. A layer is full by our own cut-off on what a further molecule gains, and a missing molecule's site is as it was before the inhibitor came. Further bonds, cross-links and reactions of a molecule's leftover ligands are left out, and only a few sorts of loss were searched. A form that has given off a by-product is assumed not to return, though on a hydroxylated oxide it might, by taking a neighbouring OH's proton.", "the_inhibitor's_fate": {"TaN(100)": {"note": "These leave out its decomposition, which has no calculated rate.", "r²SCAN+rVV10": ["stays unless it decomposes", "stays unless it decomposes", "stays unless it decomposes"], "rev-vdW-DF2": ["stays unless it decomposes", "stays unless it decomposes", "stays unless it decomposes"], "optB88-vdW": ["stays unless it decomposes", "stays unless it decomposes", "stays unless it decomposes"]}, "SiO₂": {"r²SCAN+rVV10": ["reacts too slowly to stay", "reacts too slowly to stay", "reacts too slowly to stay"], "rev-vdW-DF2": ["reacts too slowly to stay", "reacts too slowly to stay", "reacts too slowly to stay"], "optB88-vdW": ["reacts too slowly to stay", "reacts too slowly to stay", "reacts too slowly to stay"], "HSE06-D3(BJ)": ["reacts too slowly to stay", "reacts too slowly to stay", "reacts too slowly to stay"], "ωB97M-V": ["reacts too slowly to stay", "reacts too slowly to stay", "reacts too slowly to stay"]}}, "log10_of_the_precursor's_uptake_on_TaN(100)_over_that_on_SiO₂": {"without the inhibitor": {"r²SCAN+rVV10": [0.0, 0.0, 0.0], "rev-vdW-DF2": [0.0, 0.0, 0.0], "optB88-vdW": [0.0, 0.0, 0.0], "spread": [0.0, 0.0, 0.0]}}, "at_250_C": {"the inhibitor": "By r²SCAN+rVV10, on TaN(100) the inhibitor stays unless it decomposes, and on SiO₂ it reacts too slowly to stay. On TaN(100) no rate is given for the layer's loss by heat. On SiO₂ the inhibitor would react in about 10^4.9 s, so a longer dose or a slightly lower barrier would leave some of it. On SiO₂ the inhibitor's own barrier is rough, as its top is no saddle. The film's own surface is like TaN(100), so in this model further doses of the inhibitor would fare on the film as they do there.", "without the inhibitor": "By r²SCAN+rVV10, on TaN(100) the precursor binds by 3.4 eV and stays, and is assumed to be taken up at every collision, which is an upper limit, as any barrier on its way in is left out. On TaN(100) its bound state already has a bond far longer than in the gas, and so is partly reacted. On TaN(100) the face has to rearrange to reach its bound state. On SiO₂ the precursor is taken up by reacting (O–H* + Ta(NMe₂)₅ → O–Ta(NMe₂)₄* + HNMe₂), at about 10^4 s⁻¹. Its calculated uptake is within tenfold on the two by all 3 methods. It's over 1 s⁻¹ on both by all 3 methods."}}, "run_times": {"about": "Measured hours of all the calculations that this pair draws on, most of which other records share. A card is a GPU.", "programs": ["dft", "dft", "PET-MAD-S 1.6.0", "simple-dftd3 1.7"], "r²SCAN+rVV10": {"core_hours": 7305.01}, "rev-vdW-DF2": {"core_hours": 511.8}, "optB88-vdW": {"core_hours": 521.1}, "HSE06-D3(BJ)": {"core_hours": 9.38, "card_hours": 0.09}, "ωB97M-V": {"core_hours": 18.47, "card_hours": 0.17}, "searches, and other runs": {"core_hours": 970.73, "card_hours": 0.21}}}